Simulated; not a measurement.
{"formula": "K3LaAc2S6", "space_group": "C2/m", "property": "Bader charges", "method": {"name": "r²SCAN+rVV10, with Bader's analysis of the density", "program": "our DFT code", "known_error": "In our tests on over 100 crystals, our DFT code's and VASP's mean charges of an element differed by 0.01 e in the median, and by about 0.3 e at most, in perchlorates, where our DFT code's match a calculation with all the electrons."}, "notes": ["A Bader charge is not an oxidation state: in a salt it's usually smaller, and in an alloy it also counts how the atoms share the space.", "Our own script averages the atoms' charges, and gives any maximum of the density on a bond between two like atoms of a non-metal or metalloid to those atoms.", "The values leave out spin–orbit coupling.", "The remaining notes are on the crystal's structure and ground state.", "The gap in r²SCAN+rVV10 is typically 20 to 30% too narrow, by our tests."], "values": {"mean_charges_e": {"K": 0.81, "La": 1.93, "Ac": 2.06, "S": -1.41}, "mean_basin_volumes_Å3": {"K": 21.7, "La": 21.8, "Ac": 25.0, "S": 37.2}}, "structure": {"cell": {"a": 19.249, "b": 4.363, "c": 8.856, "beta": 104.42}, "sites": [["K", "2a", 0, 0, 0], ["K", "4i", 0.3336, 0, 0.6663], ["La", "2c", 0, 0, 0.5], ["Ac", "4i", 0.3344, 0, 0.1691], ["S", "4i", 0.1565, 0, 0.5964], ["S", "4i", 0.1733, 0, 0.0664], ["S", "4i", 0.4941, 0, 0.276]], "relaxed_in": "r²SCAN+rVV10", "starting_structure": "a calculated one from the Alexandria database"}, "ground_state": {"method": "r²SCAN+rVV10", "program": "our DFT code", "energy_above_hull_meV_per_atom": 3, "magnetic_order": "none"}, "run_times": {"this_property": ["Our DFT code, r²SCAN+rVV10 single point with Bader charges (12 atoms, 120 k-points): 21 s on 16 vCPUs (Intel Xeon)."]}}